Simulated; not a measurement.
{"formula": "Na4Er3InO8", "space_group": "R-3m", "property": "band gap", "method": {"name": "HSE06, without phonons or spin–orbit coupling", "program": "our DFT code", "known_error": "In our tests on crystals other than halides to which it gave 4 to 6 eV, HSE06 missed 14 measured band gaps by 0.4 eV on average, nearly always too narrow, and 28 edges of absorption by as much, either way."}, "notes": ["Whether the gap is direct is left open, since the calculated cell is nearly 4 copies of a smaller one, whose bands it folds together.", "Real 4f levels can lie within the gap, and absorb light below it.", "The gap with spin–orbit coupling isn't calculated, since our PAW files with 4f electrons in the core are only scalar-relativistic.", "Spin–orbit coupling, which is left out, may narrow this gap.", "The remaining notes are on the crystal's structure and ground state.", "Er is calculated as trivalent, with its 4f electrons held in the core, so their moment and levels are left out. Its PAW file is pslibrary's, regenerated with an added f projector that was set by agreement with VASP."], "structure": {"cell": {"a": 6.647, "c": 16.471}, "sites": [["Na", "3a", 0, 0, 0], ["Na", "9e", 0.5, 0, 0], ["Er", "9d", 0.5, 0, 0.5], ["In", "3b", 0, 0, 0.5], ["O", "6c", 0, 0, 0.2367], ["O", "18h", 0.1653, 0.8347, 0.5715]], "relaxed_in": "r²SCAN", "starting_structure": "a calculated one from the Alexandria database"}, "values": {"band_gap_eV": 4.55, "gap_type": null, "least_direct_gap_eV": null, "band_gap_with_spin_orbit_eV": null}, "ground_state": {"method": "r²SCAN", "program": "our DFT code", "energy_above_hull_meV_per_atom": 23, "band_gap_eV": 3.65, "magnetic_order_without_4f_moments": "none"}, "run_times": {"this_property": ["Our DFT code, HSE06 single point with band energies (16 atoms, 3×3×3 k-mesh, bands at 4 k-points): 33 s on 16 vCPUs (AMD EPYC)."]}}